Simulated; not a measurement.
{"title": "On bare β-Ga₂O₃(010), one Ga atom takes 3 SCH₃", "sort": "removal by an acid", "process": "A model of a step in thermal atomic layer etching. Materials and reagents are varied systematically, so this pair needn't be a known or workable etch.", "surface": "bare β-Ga₂O₃(010). The reacting atom is one of the top Ga atoms, chosen for its low coordination. It starts with 3 O as neighbours.", "notation": "Each energy is that of its equation's right side less the left, so it's negative where energy is released. What isn't in square brackets is a gas.", "series": [{"series": "On oxides, a metal atom takes 3 SCH₃", "what_changes": "the surface", "here": "bare β-Ga₂O₃(010)"}, {"series": "On bare β-Ga₂O₃(010), one Ga atom takes 3 of an anionic ligand", "what_changes": "the ligand", "here": "SCH₃"}, {"series": "On bare β-Ga₂O₃(010), one Ga atom takes one SCH₃ after another", "what_changes": "their number", "here": 3}, {"series": "On oxides, a metal atom takes as many SCH₃ as its valence", "what_changes": "the surface", "here": "bare β-Ga₂O₃(010)"}], "method": {"slab": "The slab was cut from the bulk crystal, with 6 planes, of which the lowest 2 are held. Its back is bare and relaxed. For this record DFT relaxed all but the 40 held atoms of the slab's 120 (Ga₄₈O₇₂), in a periodic cell of 11.59 by 12.21 Å at 104° (1.37 nm²) that is 27.5 Å high.", "dft": "Plane-wave PAW DFT in our DFT code, with a cutoff of 570 eV (around which the plane waves fade out), the Γ point alone, Gaussian smearing of 0.02 eV and a dipole correction. Each gas is one molecule in a box, at the same cutoff. Structures were converged on r²SCAN+rVV10's own forces, to 0.03 eV/Å unless a doubt says otherwise, by our optimiser, in which a learned potential only chooses the next point. Each energy is then a single point with a search for lower electronic states, magnetic ones included. The values in HSE06-D3(BJ), rev-vdW-DF2, RPBE and ωB97M-V are such single points on r²SCAN+rVV10's structures, and not those methods' own minima or saddles. RPBE has no dispersion term, so can put a state that dispersion binds, as it does a large adsorbed molecule, far too high.", "search": "Each changed surface was searched with the potential PET-MAD-S 1.6, learned from r²SCAN without spin, with D3(BJ) added, in 576 to 720 relaxations from random starts, short hot dynamics, ligands placed anew, hops of anions and hops of protons. Only forms in which every ligand is whole and bonded to the reacting atom, and no other metal atom has moved by over 1.6 Å, were counted. Those counts include a deeper search, from new starts and with more moves of anions, for the surface with 2 SCH₃ on its Ga atom and 2 H on its O atoms, the surface with 3 SCH₃ on its Ga atom and 3 H on its O atoms and the surface without its Ga atom and with 3 H in its place. The vacancy was also searched without the limit on moves, which gained 0.1 eV at most. More starts were then made from these states' forms and their relatives' (with other ligands, or more or fewer, on this slab or a like one), and most were first relaxed and ranked with a second learned potential. Such a start led DFT to the given form of [the surface with 2 SCH₃ on its Ga atom and 2 H on its O atoms] and [the surface with 3 SCH₃ on its Ga atom and 3 H on its O atoms]. This record's counts and times leave out that ranking, and the starts that weren't kept. Molecules' shapes and spins were searched with the learned potential OrbMol-v2. DFT relaxed the lowest one or few of each, and its own lowest is given. A lower form may exist.", "crystal": "The bulk crystal is Ga₂O₃ in the space group C2/m, relaxed in r²SCAN+rVV10, with a 7×7×4 mesh of k-points."}, "known_errors": ["This sort missed our check against whether acetylacetone etches oxide powders continuously, a little or not at all, which tests only an order. Over 9 cases, the energy of an atom's whole removal from one flat face in r²SCAN+rVV10 put 7 of 20 like pairs (35%) in the measured order, where the mark was 75% and chance gives 50%. So these energies alone don't tell which oxides an acid etches. No other acid was tested. Split afterwards, 4 of 6 pairs of one valence were right, but only 3 of the other 14. The likely reason is that these energies lack the entropy of the gas that is used up, and so favour a metal that takes more ligands.", "A search with twice the effort and another seed led DFT to a form of one of the changed surfaces over 0.1 eV lower in 11 of 46 repeated cases (by up to 1.33 eV). Those repeats were made without any deeper search. On halides, slabs with 1.5 to 2.1 times the atoms changed 12 cases' energies by 0.076 eV on average (2.1% of their mean size), and by at most 0.22. VASP, on the same structures and where it found the same total moments, changed 26 cases' energies by 0.035 eV on average (1.3% of their mean size), and by at most 0.18. A finer k-mesh changed 24 cases' energies by 0.007 eV on average (0.2% of their mean size), and by at most 0.08.", "With two or more ligands on the atom, one search alone can miss a far lower form. ", "Molecules and crystals passed our check of the changes between like cases, against measured or tabulated enthalpies, which include the vibrations that these energies lack. r²SCAN+rVV10's mean errors, with their shares of the enthalpies' mean size, were 0.17 eV (5%) for 19 sublimations of halides, 0.10 eV (9%) for 13 gaseous dimers and adducts, 0.31 eV (33%) for 9 gas reactions that each exchange two to four F for Cl (half of it from InF₃ alone) and 0.33 eV (35%) for 4 reactions that form gaseous acetylacetonates. In the first two groups its values mostly lie above the enthalpies. On r²SCAN+rVV10's structures the four shares were 4, 8, 50 and 52% in HSE06-D3(BJ); 11, 10, 39 and 46% in rev-vdW-DF2; 43, 42, 41 and 53% in RPBE; 4, 5, 35 and 24% in ωB97M-V.", "Energies are electronic ones, extrapolated to no smearing, with no zero-point, thermal or entropy terms and no spin–orbit coupling. They hold for this slab and coverage, and the slab's size wasn't varied for this case.", "These are differences between minima. No barrier was calculated, nor any decomposition of the ligands, and each gas is the one written molecule, though some would condense or form larger ones."], "values": [{"quantity": "energy to take up the last ligand from its acid", "definition": "[the surface with 2 SCH₃ on its Ga atom and 2 H on its O atoms] + CH₃SH → [the surface with 3 SCH₃ on its Ga atom and 3 H on its O atoms]", "eV": {"r²SCAN+rVV10": -1.5, "HSE06-D3(BJ)": -1.51, "rev-vdW-DF2": -1.41, "RPBE": -1.14, "ωB97M-V": -1.34}, "agreement": "The 4 methods with dispersion agree on the sign, and span 0.17 eV, or 11% of r²SCAN+rVV10's value. RPBE, without dispersion, has the same sign as r²SCAN+rVV10."}, {"quantity": "energy for the atom to leave with its ligands", "definition": "[the surface with 3 SCH₃ on its Ga atom and 3 H on its O atoms] → [the surface without its Ga atom and with 3 H in its place] + Ga(SCH₃)₃", "eV": {"r²SCAN+rVV10": 4.39, "HSE06-D3(BJ)": 4.54, "rev-vdW-DF2": 3.76, "RPBE": 1.73, "ωB97M-V": 4.25}, "agreement": "The 4 methods with dispersion agree on the sign, and span 0.78 eV, or 18% of r²SCAN+rVV10's value. RPBE, without dispersion, has the same sign as r²SCAN+rVV10."}, {"quantity": "energy of the whole removal from this site", "definition": "[the starting surface] + 3 CH₃SH → [the surface without its Ga atom and with 3 H in its place] + Ga(SCH₃)₃", "eV": {"r²SCAN+rVV10": -3.24, "HSE06-D3(BJ)": -3.34, "rev-vdW-DF2": -3.12, "RPBE": -3.17, "ωB97M-V": -3.13}, "agreement": "The 4 methods with dispersion agree on the sign, and span 0.22 eV, or 7% of r²SCAN+rVV10's value. RPBE, without dispersion, has the same sign as r²SCAN+rVV10."}, {"quantity": "energy of the whole removal from the bulk crystal", "definition": "[one Ga atom's share of the bulk crystal] + 3 CH₃SH → Ga(SCH₃)₃ + 1.5 H₂O", "eV": {"r²SCAN+rVV10": 0.74, "HSE06-D3(BJ)": 0.54, "rev-vdW-DF2": 0.4, "RPBE": -0.24, "ωB97M-V": 0.8}, "agreement": "The 4 methods with dispersion agree on the sign, and span 0.40 eV, or 54% of r²SCAN+rVV10's value. RPBE, without dispersion, has the opposite sign to r²SCAN+rVV10."}], "notes": ["In the search for the surface with 2 SCH₃ on its Ga atom and 2 H on its O atoms, the learned potential met a form 0.23 eV below the given one, in which a ligand was no longer bonded to the reacting atom, and which DFT didn't calculate. That form was passed over, so the state may be metastable.", "With 2 SCH₃, 1 of the surface's own O has changed site. That state's energy includes this, on which the methods can differ much.", "In the search for the surface with 3 SCH₃ on its Ga atom and 3 H on its O atoms, the learned potential met a form 0.35 eV below the given one, in which a ligand was no longer bonded to the reacting atom, and which DFT didn't calculate. That form was passed over, so the state may be metastable.", "With 3 SCH₃, 1 of the surface's own O has changed site. That state's energy includes this, on which the methods can differ much.", "With 3 SCH₃, the Ga atom has moved 3.6 Å from its site, and is already partly removed.", "Around the vacancy, 1 of the surface's own O has changed site. That state's energy includes this, on which the methods can differ much."], "states": {"about": "All of these are r²SCAN+rVV10's, unless a key names another method. An atom's number is its place in the cell, and a bonded neighbour is any atom within about 1.3 times the sum of the covalent radii. A slab's gap and edges are those of the whole thin slab at its k-points, surface states and underside included, so they aren't the material's own. Where a molecule has no bound empty level, its LUMO is a state of its box. The dipole is the whole cell's, and is positive where its positive end is on top. Numbers differ from state to state. Positions are those of the reacting atom, its ligands and their bonded neighbours, or of the atoms around a vacancy, with the vacuum along +z.", "each": [{"state": "the starting surface", "formula": "Ga₄₈O₇₂", "bonded_neighbours_Å": {"Ga104": "O111 1.73, O116 1.79, O98 1.83"}, "bonds_that_tie_it_to_the_surface_Å": {"Ga104": [1.73, 1.79, 1.83]}, "bader_charges_e": {"Ga104": 1.85}, "gap_eV": {"r²SCAN+rVV10": 1.92, "HSE06-D3(BJ)": 3.11}, "band_edges_from_the_vacuum_eV": {"r²SCAN+rVV10": {"highest_filled": -6.41, "lowest_empty": -4.48}, "HSE06-D3(BJ)": {"highest_filled": -7.19, "lowest_empty": -4.08}}, "dipole_e_Å": 0.0, "positions_Å": "O98 4.44 11.78 12.22; Ga104 4.29 10.41 13.43; O111 2.68 9.92 13.80; O116 5.84 9.57 13.76"}, {"state": "the surface with 2 SCH₃ on its Ga atom and 2 H on its O atoms", "formula": "Ga₄₈C₂H₈S₂O₇₂", "other_starts_relaxed_by_dft_lie_higher_by_eV": [0.09, 0.31, 0.48, 0.88, 0.93, 1.26, 1.26], "bonded_neighbours_Å": {"Ga104": "O116 1.83, O98 1.85, S123 2.23, S128 2.33", "H121": "O111 0.97", "H122": "O120 1.05"}, "bonds_that_tie_it_to_the_surface_Å": {"Ga104": [1.83, 1.85]}, "ligands'_bonds_to_metal_atoms_Å": ["SCH₃: S123–Ga85 2.52, S123–Ga104 2.23", "SCH₃: S128–Ga102 2.33, S128–Ga104 2.33"], "rise_from_its_starting_place_Å": 0.47, "bader_charges_e": {"Ga104": 1.66, "S123": -0.49, "S128": -0.45, "sum over the ligands": -0.76}, "gap_eV": {"r²SCAN+rVV10": 1.97, "HSE06-D3(BJ)": 3.15}, "dipole_e_Å": 0.76}, {"state": "the surface with 3 SCH₃ on its Ga atom and 3 H on its O atoms", "formula": "Ga₄₈C₃H₁₂S₃O₇₂", "other_starts_relaxed_by_dft_lie_higher_by_eV": [0.16, 0.23, 0.37, 0.45], "bonded_neighbours_Å": {"Ga104": "O112 1.88, O116 2.02, S134 2.31, S124 2.33, S129 2.47", "H121": "O98 0.98", "H122": "O111 0.96", "H123": "O118 1.01"}, "bonds_that_tie_it_to_the_surface_Å": {"Ga104": [1.88, 2.02]}, "ligands'_bonds_to_metal_atoms_Å": ["SCH₃: S124–Ga102 2.34, S124–Ga104 2.33", "SCH₃: S129–Ga103 2.40, S129–Ga104 2.47", "SCH₃: S134–Ga104 2.31, S134–Ga108 2.44"], "rise_from_its_starting_place_Å": 1.64, "bader_charges_e": {"Ga104": 1.58, "S124": -0.49, "S129": -0.52, "S134": -0.49, "sum over the ligands": -1.18}, "gap_eV": {"r²SCAN+rVV10": 2.04, "HSE06-D3(BJ)": 3.23}, "band_edges_from_the_vacuum_eV": {"r²SCAN+rVV10": {"highest_filled": -5.42, "lowest_empty": -3.39}, "HSE06-D3(BJ)": {"highest_filled": -6.24, "lowest_empty": -3.02}}, "dipole_e_Å": 0.75, "positions_Å": "O98 4.34 11.79 12.27; Ga102 7.10 13.05 13.74; Ga103 10.36 10.78 13.99; Ga104 7.48 10.02 15.08; Ga108 5.82 7.92 13.54; O111 11.91 11.86 14.89; O112 8.68 9.92 13.63; O116 6.06 9.82 13.65; O118 5.96 5.96 13.73; H121 4.99 11.35 12.86; H122 12.43 11.10 15.18; H123 6.94 5.86 13.94; S124 6.59 12.05 15.79; C125 4.79 11.80 15.71; H126 4.32 12.71 15.35; H127 4.56 10.97 15.04; H128 4.46 11.57 16.72; S129 9.63 10.39 16.25; C130 9.66 12.05 17.02; H131 9.42 12.82 16.30; H132 10.66 12.20 17.40; H133 8.94 12.06 17.84; S134 6.36 8.18 15.91; C135 7.50 6.93 16.58; H136 7.95 7.34 17.48; H137 8.26 6.66 15.85; H138 6.90 6.05 16.84"}, {"state": "CH₃SH", "formula": "CH₄S", "bonded_neighbours_Å": {"H1": "S2 1.34"}, "bader_charges_e": {"H1": -0.06, "S2": 0.02}}, {"state": "the surface without its Ga atom and with 3 H in its place", "formula": "Ga₄₇H₃O₇₂", "other_starts_relaxed_by_dft_lie_higher_by_eV": [0.09, 0.23], "bonded_neighbours_Å": {"H120": "O98 0.98", "H121": "O110 0.97", "H122": "O115 0.97", "O98": "H120 0.98, Ga64 1.88, Ga88 1.96", "O115": "H122 0.97, Ga107 1.87, Ga86 2.17", "Ga85": "O99 1.89, O71 1.91, O93 1.95, O75 1.95, O114 1.97", "Ga88": "O109 1.82, O70 1.94, O98 1.96, O96 1.98, O113 2.21", "Ga86": "O111 1.84, O72 1.92, O94 2.00, O100 2.02, O115 2.17", "Ga101": "O109 1.77, O112 1.84, O99 1.89, O110 1.98", "O110": "H121 0.97, Ga103 1.92, Ga101 1.98", "Ga103": "O111 1.78, O97 1.87, O114 1.88, O110 1.92"}, "gap_eV": {"r²SCAN+rVV10": 1.98, "HSE06-D3(BJ)": 3.16}, "dipole_e_Å": 0.21, "positions_Å": "Ga85 4.27 -1.89 12.07; Ga86 -1.05 -1.86 12.46; Ga88 6.83 1.89 12.49; O98 7.34 0.01 12.24; Ga101 4.10 1.10 13.76; Ga103 1.73 -1.05 13.75; O110 2.80 0.09 14.86; O115 -2.55 -2.35 13.94; H120 8.28 -0.10 12.50; H121 2.26 0.84 15.15; H122 -1.97 -2.25 14.71"}, {"state": "Ga(SCH₃)₃", "formula": "GaC₃H₉S₃", "other_starts_relaxed_by_dft_lie_higher_by_eV": [0.14], "bonded_neighbours_Å": {"Ga1": "S7 2.18, S2 2.18, S12 2.18"}, "bader_charges_e": {"Ga1": 1.21, "S2": -0.45, "S7": -0.45, "S12": -0.45}, "homo_lumo_gap_eV": {"r²SCAN+rVV10": 4.81, "HSE06-D3(BJ)": 5.46}, "positions_Å": "Ga1 8.59 9.71 8.13; S2 10.27 9.51 6.76; C3 11.11 11.11 7.05; H4 11.98 11.12 6.41; H5 11.42 11.20 8.09; H6 10.46 11.94 6.79; S7 7.14 8.10 8.32; C8 7.84 6.91 7.12; H9 7.18 6.04 7.13; H10 7.85 7.33 6.12; H11 8.84 6.60 7.41; S12 8.37 11.52 9.33; C13 6.84 11.11 10.25; H14 6.63 11.96 10.88; H15 6.01 10.95 9.57; H16 6.99 10.23 10.87"}, {"state": "H₂O", "formula": "H₂O", "bonded_neighbours_Å": {"H1": "O2 0.96"}, "bader_charges_e": {"H1": 0.57, "O2": -1.14}}]}, "run_times": ["r²SCAN+rVV10 relaxation in our DFT code, with the learned potential PET-MAD choosing the steps, 20 runs (120 to 138 atoms): 57 to 195 s each on 16 vCPUs (AMD EPYC, AMD EPYC 9755, Intel Xeon).", "r²SCAN+rVV10 single point in our DFT code, with a search for lower electronic states, 20 runs (120 to 138 atoms): 66 to 184 s each on 16 vCPUs (AMD EPYC, AMD EPYC 9755, Intel Xeon, Intel Xeon 6975P-C).", "search for low forms with the learned potential PET-MAD and D3(BJ), 9 runs (122 to 138 atoms): 1,236 to 4,803 s each on 16 vCPUs (AMD EPYC, Intel Xeon).", "search for low forms with the learned potential PET-MAD and D3(BJ) (120 atoms): 2,287 s on 32 vCPUs (AMD EPYC).", "rev-vdW-DF2 single point in our DFT code, with a search for lower electronic states, 5 runs (120 to 138 atoms): 42 to 112 s each on 16 vCPUs (AMD EPYC, AMD EPYC 9755).", "RPBE single point in our DFT code, with a search for lower electronic states, 5 runs (120 to 138 atoms): 30 to 95 s each on 16 vCPUs (AMD EPYC, AMD EPYC 9755).", "HSE06-D3(BJ) single point in our DFT code, with a search for lower electronic states, 2 runs (120 to 122 atoms): 12 to 14 s each on one H200.", "ωB97M-V single point in our DFT code, with a search for lower electronic states, 2 runs (120 to 122 atoms): 27 to 41 s each on one H200.", "HSE06-D3(BJ) single point in our DFT code, with a search for lower electronic states, 3 runs (122 to 138 atoms): 17 to 21 s each on one H100.", "ωB97M-V single point in our DFT code, with a search for lower electronic states, 3 runs (122 to 138 atoms): 35 to 38 s each on one H100.", "search for a molecule's low forms with the learned potential OrbMol-v2, 3 runs (3 to 16 atoms): 8 to 90 s each on 8 vCPUs (AMD EPYC).", "r²SCAN+rVV10 relaxation of a molecule in our DFT code, with the learned potential OrbMol-v2 choosing the steps, 4 runs (3 to 16 atoms): 14 to 49 s each on 16 vCPUs (AMD EPYC, Intel Xeon).", "r²SCAN+rVV10 single point of a molecule in our DFT code, with a search for lower electronic states, 3 runs (3 to 16 atoms): 32 to 68 s each on 8 vCPUs (AMD EPYC).", "rev-vdW-DF2 single point of a molecule in our DFT code, with a search for lower electronic states, 3 runs (3 to 16 atoms): 18 to 89 s each on 8 vCPUs (AMD EPYC).", "RPBE single point of a molecule in our DFT code, with a search for lower electronic states, 3 runs (3 to 16 atoms): 11 to 54 s each on 8 vCPUs (AMD EPYC).", "HSE06-D3(BJ) single point of a molecule in our DFT code, with a search for lower electronic states, 2 runs (3 to 6 atoms): 20 to 25 s each on 8 vCPUs (AMD EPYC).", "ωB97M-V single point of a molecule in our DFT code, with a search for lower electronic states, 2 runs (3 to 6 atoms): 66 to 85 s each on 8 vCPUs (AMD EPYC).", "r²SCAN+rVV10 single point of a molecule in our DFT code, with a search for lower electronic states (16 atoms): 70 s on 16 vCPUs (Intel Xeon).", "HSE06-D3(BJ) single point of a molecule in our DFT code, with a search for lower electronic states (16 atoms): 134 s on 16 vCPUs (Intel Xeon).", "ωB97M-V single point of a molecule in our DFT code, with a search for lower electronic states (16 atoms): 266 s on 16 vCPUs (Intel Xeon).", "r²SCAN+rVV10 single point of the bulk crystal in our DFT code, with a search for lower electronic states (10 atoms): 12 s on 16 vCPUs (AMD EPYC).", "rev-vdW-DF2 single point of the bulk crystal in our DFT code, with a search for lower electronic states (10 atoms): 10 s on 16 vCPUs (AMD EPYC).", "RPBE single point of the bulk crystal in our DFT code, with a search for lower electronic states (10 atoms): 10 s on 16 vCPUs (AMD EPYC).", "HSE06-D3(BJ) single point of the bulk crystal in our DFT code, with a search for lower electronic states (10 atoms): 19 s on one H100.", "ωB97M-V single point of the bulk crystal in our DFT code, with a search for lower electronic states (10 atoms): 25 s on one H100."]}